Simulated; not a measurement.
{"formula": "MgAu6Sn", "space_group": "P4/mmm", "property": "Bader charges", "method": {"name": "r²SCAN, with Bader's analysis of the density", "program": "our DFT code", "known_error": "In our tests on over 100 crystals, our DFT code's and VASP's mean charges of an element differed by 0.01 e in the median, and by about 0.3 e at most, in perchlorates, where our DFT code's match a calculation with all the electrons."}, "notes": ["Sites are numbered by element in the order of the structure's list, and are given only where an element's atoms differ by 0.05 e or more.", "A Bader charge is not an oxidation state: in a salt it's usually smaller, and in an alloy it also counts how the atoms share the space.", "Our own script averages the atoms' charges, and gives any maximum of the density on a bond between two like atoms of a non-metal or metalloid to those atoms.", "Electrons between the atoms, as in an electride, count as an atom's unless the density has a maximum there.", "The values leave out spin–orbit coupling."], "values": {"mean_charges_e": {"Mg": 1.66, "Au": -0.4, "Sn": 0.76}, "charges_of_unlike_sites_e": {"Au1": -0.47, "Au2": -0.36, "Au3": -0.4}, "mean_basin_volumes_Å3": {"Mg": 5.6, "Au": 20.4, "Sn": 17.7}}, "structure": {"cell": {"a": 4.123, "c": 8.561}, "sites": [["Mg", "1a", 0, 0, 0], ["Au", "1c", 0.5, 0.5, 0], ["Au", "1d", 0.5, 0.5, 0.5], ["Au", "4i", 0, 0.5, 0.2372], ["Sn", "1b", 0, 0, 0.5]], "relaxed_in": "r²SCAN", "starting_structure": "a calculated one from the Alexandria database"}, "ground_state": {"method": "r²SCAN", "program": "our DFT code", "energy_above_hull_meV_per_atom": 65, "magnetic_order": "none"}, "run_times": {"this_property": ["Our DFT code, r²SCAN single point with Bader charges (8 atoms, 576 k-points): 41 s on 4 vCPUs (Intel Xeon)."]}}